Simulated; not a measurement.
{"formula": "AgFeOSe", "space_group": "P4/nmm", "property": "electric field gradients and quadrupole couplings", "method": {"name": "r²SCAN", "program": "dft", "known_error": "In our tests on 74 crystals, none a known magnet or with a U, 83 quadrupole couplings lay typically 10% from the measured ones, but small ones can be far off, and in four salts with nearly degenerate d orbitals Fe's Mössbauer splittings were mostly 1.6 to 3 times too large."}, "notes": ["The gradients are for atoms at rest. Vzz is the tensor's principal value of largest size. A coupling is the size of eQVzz/h, for the isotope's tabulated quadrupole moment Q (Stone, IAEA, INDC(NDS)-0833, 2021).", "The gradients are those of the magnetic state, whose order, uneven filling of the orbitals or slight distortion can give a site a gradient or an asymmetry that the structure's symmetry forbids. Where it makes a site's atoms differ, the largest is given. An NQR line leaves out the hyperfine field of that order, which would split it.", "The remaining notes are on the crystal's structure and ground state.", "r²SCAN can choose the wrong magnetic order, or give one to a crystal that really has none."], "caution": "The crystal's structure or ground state is in some doubt; see the notes after the results.", "structure": {"origin_choice": 2, "cell": {"a": 3.813, "c": 9.371}, "sites": [["Ag", "2c", 0.25, 0.25, 0.3593], ["Fe", "2c", 0.25, 0.25, 0.9295], ["O", "2a", 0.75, 0.25, 0], ["Se", "2c", 0.25, 0.25, 0.6772]], "relaxed_in": "r²SCAN", "starting_structure": "a calculated one from the Open Quantum Materials Database"}, "values": {"sites": {"Ag": {"Vzz_1e21_V_per_m2": 8.66, "asymmetry": 0.07}, "Fe": {"Vzz_1e21_V_per_m2": -1.37, "asymmetry": 0.03}, "O": {"Vzz_1e21_V_per_m2": -3.54, "asymmetry": 0.03, "Vzz_axis": "along c", "isotope": "17O", "quadrupole_coupling_size_MHz": 2.19, "highest_NQR_line_MHz": 0.656}, "Se": {"Vzz_1e21_V_per_m2": -5.21, "asymmetry": 0.27}}}, "ground_state": {"method": "r²SCAN", "program": "dft", "energy_above_hull_meV_per_atom": 63, "magnetic_order": "antiferromagnetic"}, "notes_on_the_results": {"notes": ["By Löwdin's projections, O's p orbital along the axis of Vzz holds 1.80 electrons, and the two across it 1.70 each on average. These counts move charge from anions to cations, so they compare only between sites with like neighbours, and to about 0.03 electron. In our tests an imbalance of under 0.2 electron followed the gradient poorly.", "The remaining notes are on the crystal's structure and ground state.", "The crystal's relaxation began in space group Aem2 with 8 atoms in the primitive cell, and ended within 0.03 Å of the higher symmetry of space group P4/nmm.", "Without a U, the gap in r²SCAN of a compound with moments on an open d shell can be several times too narrow."]}, "run_times": {"this_property": ["r²SCAN single point with electric field gradients, 2 runs (16 atoms, spin-polarised): 38 s (336 k-points) and 76 s (720 k-points) on 16 vCPUs (AMD EPYC).", "r²SCAN single point (16 atoms, 336 k-points, spin-polarised): 59 s on 16 vCPUs (AMD EPYC).", "Together these used 46 vCPU-minutes."]}}